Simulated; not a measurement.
{"formula": "Ti6In2P", "space_group": "P-62m", "property": "electric field gradients and quadrupole couplings", "method": {"name": "r²SCAN", "program": "dft", "known_error": "In our tests on 74 crystals, none a known magnet or with a U, 83 quadrupole couplings lay typically 10% from the measured ones, but small ones can be far off, and in four salts with nearly degenerate d orbitals Fe's Mössbauer splittings were mostly 1.6 to 3 times too large."}, "notes": ["The gradients are for atoms at rest. Vzz is the tensor's principal value of largest size. A coupling is the size of eQVzz/h, for the isotope's tabulated quadrupole moment Q (Stone, IAEA, INDC(NDS)-0833, 2021). A site's number counts its element's sites in the structure's order.", "Spin–orbit coupling is left out, which can move the gradients at and beside In. In our tests it moved some heavy elements' by next to nothing, and Bi's in Bi₂Se₃ by over half.", "The gradients are those of the magnetic state, whose order, uneven filling of the orbitals or slight distortion can give a site a gradient or an asymmetry that the structure's symmetry forbids. Where it makes a site's atoms differ, the largest is given. An NQR line leaves out the hyperfine field of that order, which would split it."], "caution": "Some of these results are doubtful; see the notes after them.", "values": {"sites": {"Ti1": {"Vzz_1e21_V_per_m2": -1.45, "asymmetry": 0.78, "isotope": "49Ti", "quadrupole_coupling_size_MHz": 8.67, "highest_NQR_line_MHz": 1.74}, "Ti2": {"Vzz_1e21_V_per_m2": -3.37, "asymmetry": 0.24, "isotope": "49Ti", "quadrupole_coupling_size_MHz": 20.1, "highest_NQR_line_MHz": 4.29}, "In": {"Vzz_1e21_V_per_m2": 18.3, "asymmetry": 0.0, "Vzz_axis": "along c", "isotope": "115In", "quadrupole_coupling_size_MHz": 342, "highest_NQR_line_MHz": 57.0}, "P": {"Vzz_1e21_V_per_m2": -2.26, "asymmetry": 0.0}}}, "structure": {"cell": {"a": 7.406, "c": 3.342}, "sites": [["Ti", "3f", 0.2445, 0, 0], ["Ti", "3g", 0.6384, 0, 0.5], ["In", "2c", "1/3", "2/3", 0], ["P", "1b", 0, 0, 0.5]], "relaxed_in": "r²SCAN", "starting_structure": "a calculated one from the Alexandria database"}, "ground_state": {"method": "r²SCAN", "program": "dft", "energy_above_hull_meV_per_atom": 21, "magnetic_order": "antiferromagnetic"}, "notes_on_the_results": {"notes": ["By Löwdin's projections, In's p orbital along the axis of Vzz holds 0.77 electrons, and the two across it 1.02 each on average. These counts move charge from anions to cations, so they compare only between sites with like neighbours, and to about 0.03 electron. In our tests such counts followed large changes of a gradient, but not always those of about 10%.", "At Ti1, Ti2 and P, a coarser mesh of k-points may change the gradient by up to a quarter, or by 0.04 × 10²¹ V/m² where it is small.", "The remaining notes are on the crystal's structure and ground state.", "Only some starts reach its moments, and DFT often gives such a metal moments that the real one lacks, so this one's may not be real."]}, "run_times": {"this_property": ["r²SCAN single point with electric field gradients, 2 runs (18 atoms, spin-polarised): 49 s (392 k-points) and 78 s (810 k-points) on 16 vCPUs (AMD EPYC).", "r²SCAN single point (18 atoms, 7×7×7 k-mesh, spin-polarised): 43 s on 16 vCPUs (AMD EPYC).", "Together these used 45 vCPU-minutes."]}}